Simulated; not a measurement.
{"formula": "NdFe2Si2", "space_group": "I4/mmm", "property": "plasma frequency and Fermi velocity", "method": {"name": "r²SCAN", "program": "Our DFT code and BoltzTraP2 26.3.1", "known_error": "In our tests on 28 metals, its plasma frequencies missed the measured ones by 13% in the median and were mostly too high, most of all in the magnets Fe and FeSn, at 1.7 and 2.6 times the measured."}, "notes": ["BoltzTraP2 interpolated the bands from 264 irreducible k-points. The sums over the Fermi surface are at 300 K, without spin–orbit coupling. The plasma frequency is Drude's, unscreened. All electrons are taken to have one mean free path λ, which isn't calculated. Correlations that make electrons heavier are left out.", "These are the figures of the magnetic order that is given, and can change much with that order.", "The remaining notes are on the crystal's structure and ground state.", "Nd is calculated as trivalent, with its 4f electrons held in the core, so their moment and levels are left out. Its PAW file is pslibrary's, regenerated with an added f projector that was set by agreement with VASP.", "r²SCAN can give a metal moments that are too large, or that the real one lacks, and can choose the wrong order."], "values": {"plasma_frequency_eV": 3.88, "rms_fermi_velocity_1e5_m_per_s": 5.95, "resistivity_times_mean_free_path_1e-16_ohm_m2": 21.7, "lowest_plasma_frequency_eV": 3.51, "highest_plasma_frequency_eV": 4.54, "resistivity_times_mean_free_path_along_best_axis_1e-16_ohm_m2": 18.1, "resistivity_times_mean_free_path_along_worst_axis_1e-16_ohm_m2": 24.1, "spin_polarisation_of_current_percent": 81}, "structure": {"cell": {"a": 3.958, "c": 10.526}, "sites": [["Nd", "2a", 0, 0, 0], ["Fe", "4d", 0, 0.5, 0.25], ["Si", "4e", 0, 0, 0.3821]], "relaxed_in": "r²SCAN", "starting_structure": "a calculated one from the Materials Project"}, "ground_state": {"method": "r²SCAN", "program": "our DFT code", "energy_above_hull_meV_per_atom": 0, "magnetic_order_without_4f_moments": "ferromagnetic"}, "notes_on_the_results": {"notes": ["The plasma frequency is 3.51 eV in the ab plane and 4.54 along c, with a root mean square of 3.88.", "The resistivity times λ is 24.1 × 10⁻¹⁶ Ω m² in the ab plane and 18.1 along c, with a harmonic mean of 21.7.", "The mean plasma frequency is 3.69 eV for the majority spin and 1.21 eV for the minority spin, which add in squares. In these sums the two spins have 0.16 and 0.11 states per eV and atom, with root-mean-square velocities of 7.44 and 2.85 × 10⁵ m/s. With one relaxation time, the current's spin polarisation is 81%, in favour of the majority spin."]}, "run_times": {"this_property": ["Our DFT code, r²SCAN single point with band energies (5 atoms, 1,125 k-points, bands at 89 k-points, spin-polarised): 17 s on 4 vCPUs (AMD EPYC).", "Our DFT code, r²SCAN single point with band energies, 2 runs (5 atoms, 1,125 k-points, spin-polarised): 9 s (bands at 264 k-points) and 10 s (bands at 320 k-points) on 16 vCPUs (AMD EPYC).", "BoltzTraP2, band interpolation and Boltzmann transport, 2 runs (5 atoms, 7 bands): 10 s (89 irreducible k-points) and 10 s (264 irreducible k-points) on 4 vCPUs (AMD EPYC).", "Together these used 7.5 vCPU-minutes."]}}